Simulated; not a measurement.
{"formula": "CsCaNpBr6", "space_group": "P-31c", "property": "relaxed structure and formation energy", "method": {"name": "r²SCAN+rVV10", "program": "dft", "known_error": "On compounds of Pa to Cm in our tests, with or without rVV10, it missed over 50 measured formation enthalpies by 0.07 to 0.08 eV per atom and 147 volumes by 2.2% on average."}, "notes": ["A learned potential took the relaxation's first steps, and DFT finished it. No distortion of lower symmetry was looked for, except any that an order of spins or orbitals brings, so the crystal may be unstable against one.", "The values with spin–orbit coupling rest on a further run, with no atom moved and the spins started along c. All the others leave it out. With Pa to Cm we haven't tested the coupling's effect on the formation energy against measurement, and it can differ much between functionals and between programs.", "The hull is built from a list of measured and predicted phases of these elements, in the same method. Most of those were relaxed by a learned potential and then loosely by DFT, which in a few left the potential's cell as it was.", "In our tests the cohesive energies of Th to Cm missed by up to 1 eV per atom.", "The formation energy is relative to bcc Cs, fcc Ca, α-Np and solid Br₂.", "Our list of phases has no other structure of this formula, so none was compared.", "A partly filled 5f shell has several states in r²SCAN, and a calculation can end in one that is up to 0.1 eV per atom above the lowest, with another gap and another ranking of the magnetic orders.", "The moments on neptunium are the spins alone, without the orbital moment, which opposes the spin and is usually as large or larger. The real moments on neptunium, and their order, may be quite different, or they may vanish.", "Neptunium has no stable isotope, so this crystal is radioactive.", "With spin–orbit coupling a gap in r²SCAN+rVV10 is usually too narrow, so it needn't be nearer the real one than the gap without.", "r²SCAN+rVV10 can choose the wrong magnetic order, or give one to a crystal that really has none."], "caution": "Some of these results are doubtful; see the notes after them.", "structure": {"cell": {"a": 7.587, "c": 14.769}, "sites": [["Cs", "2b", 0, 0, 0], ["Ca", "2c", "1/3", "2/3", 0.25], ["Np", "2d", "2/3", "1/3", 0.25], ["Br", "12i", -0.0014, 0.3864, 0.636]], "relaxed_in": "r²SCAN+rVV10", "before_relaxation": {"source": "a calculated one from the Alexandria database", "space_group": "P-31c", "cell": {"a": 7.643, "c": 15.802}, "sites": [["Cs", "2b", 0, 0, 0], ["Ca", "2c", "1/3", "2/3", 0.25], ["Np", "2d", "2/3", "1/3", 0.25], ["Br", "12i", 0.0016, 0.3805, 0.6447]]}}, "values": {"formation_energy_eV_per_atom": -2.063, "energy_above_hull_meV_per_atom": 58, "cohesive_energy_eV_per_atom": 3.93, "band_gap_eV": 1.92, "gap_is_direct": false, "least_direct_gap_eV": 1.95, "density_g_per_cm3": 4.01, "volume_Å3_per_atom": 40.9, "magnetic_order": "ferromagnetic", "kind_of_order_is_decided_in_this_method": false, "net_moment_μB_per_formula_unit": 4.0, "formation_energy_with_spin_orbit_eV_per_atom": -2.033, "band_gap_with_spin_orbit_eV": 1.76, "dimensions_of_bonding": 3, "is_polar": false, "nearest_neighbours_Å": {"Ca–Br": 2.89, "Np–Br": 2.9, "Cs–Br": 3.56}, "neighbours": {"Cs": "6 Br at 3.56 Å [CsBr₆ octahedron]", "Ca": "6 Br at 2.89 Å [CaBr₆ octahedron, angles 82 to 101°]", "Np": "6 Br at 2.90 Å [NpBr₆ octahedron, angles 81 to 101°]", "Br": "1 Ca at 2.89 Å, 1 Np at 2.90 Å and 1 Cs at 3.56 Å"}, "lowest_mixture_of_other_formulas": [{"formula": "CsCaBr3", "space_group": "I4/mcm", "share_of_atoms": 0.556, "formation_energy_eV_per_atom": -2.256, "structure_is_by_analogy": true}, {"formula": "NpBr3", "space_group": "P6_3/m", "share_of_atoms": 0.444, "formation_energy_eV_per_atom": -1.952, "structure_is_from": "the Materials Project"}], "energy_above_that_mixture_meV_per_atom": 58}, "notes_on_the_results": {"notes": ["Through its 6 Br, Ca shares edges with 3 Np. Through its 6 Br, Np shares edges with 3 Ca. That count leaves out Cs.", "The magnetic order is undecided, since the lowest states are too close to rank with confidence.", "A distortion to a lower symmetry strains the crystal by up to 1.0% and shifts atoms by up to 0.05 Å, which is averaged out in the structure that is given.", "The band gap is indirect, from Γ to L. Both edges of the gap belong to the majority spin. The least direct gap within one spin lies at Γ. r²SCAN puts the filled 5f levels of neptunium too high and the empty ones too low, so the real gap may be much wider than r²SCAN's, as it was by 1.5 to 2 eV in our tests of three dioxides."]}, "run_times": {"relaxation_and_ground_state": ["The learned potential PET-OMat, first guess at the structure, which DFT may not use (18 atoms): 9 s on 4 vCPUs (Intel Xeon).", "r²SCAN+rVV10 single point, 3 runs (18 atoms, 18 k-points, spin-polarised): from 1.9 min (light settings) to 2.8 min on 4 vCPUs (Intel Xeon), summing to 6.5 min.", "r²SCAN+rVV10 single point, 9 runs (spin-polarised): from 28 s (18 atoms, 32 k-points, light settings) to 3.0 min (36 atoms, 16 k-points, light settings) on 16 vCPUs, summing to 14 min.", "r²SCAN+rVV10 relaxation, 10 runs (spin-polarised): from 70 s (18 atoms, 18 k-points, 2 steps) to 19 min (36 atoms, 36 k-points, 2 steps) on 16 vCPUs, summing to 56 min.", "r²SCAN+rVV10 single point with band energies, 3 runs (18 atoms, spin-polarised): from 90 s (8 k-points, bands at 11 k-points) to 2.9 min (60 k-points, bands at 20 k-points) on 16 vCPUs, summing to 6.1 min.", "r²SCAN+rVV10+SOC single point with band energies, 2 runs (18 atoms, 8 k-points): 18 min (bands at 11 k-points) and 60 min (with a search for the band edges over many further k-points) on 16 vCPUs (Intel Xeon).", "Together these used 42 vCPU-hours."]}}